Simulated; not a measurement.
{"formula": "VIr", "space_group": "Cmmm", "property": "relaxed structure and formation energy", "method": {"name": "r²SCAN", "program": "dft", "known_error": "On magnetic metals in our tests, it missed measured formation enthalpies by 0.08 eV per atom and volumes by 2% on average."}, "notes": ["A learned potential took the relaxation's first steps, and DFT finished it. No distortion of lower symmetry was looked for, except any that an order of spins or orbitals brings, so the crystal may be unstable against one.", "The values with spin–orbit coupling rest on a further run, with no atom moved and the spins started along c. All the others leave it out.", "The hull is built from a list of measured and predicted phases of these elements, in the same method. Most of those were relaxed by a learned potential and then loosely by DFT, which in a few left the potential's cell as it was.", "In our tests the cohesive energies of 22 transition metals missed by 0.4 eV per atom on average, and a compound carries its elements' errors in proportion.", "The states at the Fermi level are averaged over about 0.1 eV.", "The formation energy is relative to bcc V and fcc Ir.", "The relaxed crystal is itself among the listed phases, one from the Materials Project."], "caution": "Some of these results are doubtful; see the notes after them.", "values": {"formation_energy_eV_per_atom": -0.606, "energy_above_hull_meV_per_atom": 0, "cohesive_energy_eV_per_atom": 6.5, "band_gap_eV": 0.0, "states_at_fermi_level_per_eV_per_atom": 0.4, "unenhanced_sommerfeld_coefficient_mJ_per_K2_per_mol_of_atoms": 0.95, "density_g_per_cm3": 14.86, "volume_Å3_per_atom": 13.59, "magnetic_order": "antiferromagnetic", "kind_of_order_is_decided_in_this_method": false, "net_moment_μB_per_formula_unit": 0.0, "formation_energy_with_spin_orbit_eV_per_atom": -0.601, "band_gap_with_spin_orbit_eV": 0.0, "states_at_fermi_level_with_spin_orbit_per_eV_per_atom": 0.43, "dimensions_of_bonding": 3, "is_polar": false, "nearest_neighbours_Å": {"V–V": 2.34, "V–Ir": 2.64}, "neighbours": {"V": "3 V (1 at 2.34 and 2 at 2.81 Å) and 8 Ir (4 at 2.64 and 4 at 2.65 Å)", "Ir": "8 V (4 at 2.64 and 4 at 2.65 Å) and 5 Ir (2 at 2.81, 2 at 2.91 and 1 at 2.92 Å)"}, "lowest_mixture_of_other_formulas": [{"formula": "V3Ir", "space_group": "Pm-3n", "share_of_atoms": 0.5, "formation_energy_eV_per_atom": -0.563, "structure_is_from": "the Materials Project"}, {"formula": "VIr3", "space_group": "P6_3/mmc", "share_of_atoms": 0.5, "formation_energy_eV_per_atom": -0.554, "structure_is_from": "the Materials Project"}], "energy_above_that_mixture_meV_per_atom": -47}, "measured": ["Measured at an unlisted temperature: a = 5.791 Å, b = 6.756 Å and c = 2.796 Å (Giessen and Grant, Acta Crystallographica 18, 1080, 1965; COD 2310206). The relaxed volume is 0.6% smaller. In the measured cell, the relaxed fractional coordinates put every atom within 0.10 Å of its measured place.", "Measured: volume 13.67 Å³/atom (diffraction)."], "structure": {"cell": {"a": 5.745, "b": 6.731, "c": 2.811}, "sites": [["V", "4g", 0.2034, 0, 0], ["Ir", "4j", 0, 0.2832, 0.5]], "relaxed_in": "r²SCAN", "before_relaxation": {"source": "a measured one from the Crystallography Open Database", "space_group": "Cmmm", "cell": {"a": 5.791, "b": 6.756, "c": 2.796}, "sites": [["V", "4g", 0.22, 0, 0], ["Ir", "4j", 0, 0.28, 0.5]]}}, "notes_on_the_results": {"notes": ["The VIr₃ in the mixture lies 19 meV per atom below a measured form, which is in space group Pm-3m (COD 1538096).", "Another structure of this formula, one from the Materials Project in space group Cmcm, lies 13 meV per atom above the crystal.", "The magnetic order is undecided, since the lowest states are too close to rank with confidence. DFT often gives a metal weak moments that the real one lacks, so this one's may not be real."]}, "run_times": {"relaxation_and_ground_state": ["r²SCAN single point, 13 runs: from 5 s (4 atoms, 840 k-points, light settings) to 3.0 min (8 atoms, 432 k-points, spin-polarised, light settings) on 4 vCPUs (Intel Xeon), summing to 17 min.", "r²SCAN single point, 4 runs (8 atoms, spin-polarised, light settings): from 22 s to 72 s (both of those: 420 k-points) on 16 vCPUs, summing to 2.7 min.", "r²SCAN relaxation (4 atoms, 686 k-points, 7 steps): 43 s on 4 vCPUs (Intel Xeon).", "r²SCAN relaxation, 2 runs (4 atoms, 4,056 k-points): 58 s (6 steps) and 11 min (spin-polarised, 7 steps) on 16 vCPUs (Intel Xeon).", "r²SCAN single point with band energies (4 atoms, 4,056 k-points, bands at 611 k-points, spin-polarised): 2.5 min on 16 vCPUs (AMD EPYC).", "r²SCAN single point with density of states (4 atoms, 2,662 k-points, spin-polarised): 88 s on 16 vCPUs (Intel Xeon).", "r²SCAN+SOC single point with density of states (4 atoms, 2,662 k-points): 8.9 min on 16 vCPUs (AMD EPYC).", "Together these used 8.4 vCPU-hours."]}}